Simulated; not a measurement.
{"series": "Guests making the same hops into vacancies of amorphous TiB₂, in which only the guest changes", "guest": "Ir", "host": "amorphous TiB₂", "what": "One Ir atom on a site of Ti, hopping into a vacancy of that site's element beside it. A real glass needn't diffuse by vacancies, which can close up, above all when it's warm.", "method": "Plane-wave PAW DFT in our DFT code, in neutral cells at the host's own lattice, with a Gaussian smearing of 0.1 eV and no vibrational terms. r²SCAN relaxed the atoms to about 0.025 eV/Å, and ran climbing-image elastic bands to 0.06, at the one k-point (¼, ¼, ¼) and without the program's default test that a top has only one unstable direction. Its energies are single points with a search for lower electronic states, on a shifted 2×2×2 mesh, with a smooth cutoff centred on 570 eV, and are extrapolated to no smearing. PBEsol and RPBE have the same structures, scaled to the host's volume in that functional, with no relaxation or search of their own, so a very low barrier can come out negative. They start from r²SCAN's state, or for a foreign guest from V to Ni afresh, with a moment on it.", "search": "The learned potential PET-MAD-S 1.6 tried 24 random vacancies, each with up to three of its nearest like atoms. 24 stayed open at both ends of a hop with a barrier, and each took its easiest such hop. r²SCAN ran 12 of them for the host's own atom, and these are among those that it confirmed. So they aren't a fair sample of all its sites, and probably favour that atom over a guest. A guest starts from that atom's band. The potential also relaxed three bowed paths for it, and r²SCAN ran the lowest that went another way, if that was about as low. Other neighbours' hops, and the vacancy's way back round the guest, weren't tried.", "definitions": "The substitution energy is that of exchanging a host atom for the guest, with both elements as reservoirs. It and the binding count from any lower state to which the host relaxed once its atom was put back (host_settled_by_eV). A vacancy's formation energy is against its own element too. The binding is positive where the guest makes the vacancy cheaper to form. The barrier is the path's top over its start. The activation over the host's own atom is the guest's barrier, less that atom's on the same hop and less the binding. An element's reference is its crystal, relaxed in each functional: face-centred cubic Ir; hexagonal close-packed Ti. A rate is (kT/h) exp(−barrier/kT), with that prefactor assumed, for a guest that is already at the start. It ignores the hop back, and so is no rate of diffusion. Neighbours lie within 0.45 Å of the sum of the two covalent radii. Charges and volumes are Bader's, and are null where the program warned of unstable basins at or beside the guest, and for Be, whose charges proved erratic. Moments are Hirshfeld's, and in a host that is otherwise no magnet a small one on the cell alone may be an artefact. atoms_near lists those within 3.6 Å of the guest, by their x, y and z from it in Å. band is at the one k-point, and gives each image's distance of the guest from its start in Å, and its energy in eV. Of the other bands, an unfinished one was usually stopped as too high, so its top is no saddle, and one to no well ends under 0.05 eV below its top. band's_warnings are the program's own codes. estimated_change_at_a_relaxed_volume_eV comes from the pressures and the bulk modulus, and isn't included in any value.", "lab_check": "This sort of host hasn't been checked. In metallic glasses, changes between guests in the main method's mean activation over the host's own atom missed those in measured activation energies of diffusion by 105% of their size.", "known_errors": "Sites differ, and one guest's barriers in one host scatter by a median 60% of their mean. A missed path leaves a barrier too high. Twice as many bowed paths from another seed moved 48 barriers by a mean of 0.000 eV (0.0% of their mean size). Going from the one k-point to the mesh moved 1309 barriers of voids and vacancies by a mean of 0.05 eV (5% of their mean size), and a 3×3×3 mesh then moved 16 voids' barriers by a mean of 0.02 eV (1% of their mean size). VASP's r²SCAN, on the same structures, differed from 23 barriers by a mean of 0.005 eV (0.5% of their mean size). The test of a top's order left 13 voids' barriers unchanged, 12 of them in metallic glasses. Three more, in trial cells of nitrides, gave no comparison, as the repeat found a lower start. No larger cell was tried.", "the_host": {"cells": "3 periodic cells with no surface, chosen from four or five for a low energy and no strong Bragg peak, though so small a cell can be partly ordered or demixed. Learned potentials quenched them from the melt (NEP89, under 1 GPa, at about 100 and 500 K/ps). The learned PET-MAD-S 1.6 annealed each briefly and kept whichever of 450 or more local disturbances, swaps of unlike atoms among them, lowered it, and r²SCAN relaxed it to about zero stress. Such a glass can still settle further, and a deposited film can be more porous, less pure or crystalline.", "atoms_in_a_cell": {"B": 80, "Ti": 40}, "in_r²SCAN_without_spin": {"density_g_cm3": 4.17, "one_cell's_rough_bulk_modulus_GPa": 210, "states_at_the_Fermi_level_per_eV_and_atom": 0.28, "mean_Bader_charges_e": {"B": -0.72, "Ti": 1.43}}}, "over_the_hops": {"on_Ti_sites": {"substitution_energy_eV": {"count": 4, "mean": {"r²SCAN": 1.39, "PBEsol": 1.35, "RPBE": 1.25}, "r²SCAN's_range": [1.24, 1.68], "r²SCAN's_standard_error": 0.1, "methods'_agreement_beyond_0.05_eV": {"on_each_member's_sign": {"agree": 4, "disagree": 0}, "on_each_pair's_order": {"agree": 4, "disagree": 0, "too_close_to_tell": 2}}}, "binding_to_the_vacancy_eV": {"count": 4, "mean": {"r²SCAN": 0.04, "PBEsol": 0.08, "RPBE": 0.06}, "r²SCAN's_range": [-0.21, 0.41], "r²SCAN's_standard_error": 0.15, "methods'_agreement_beyond_0.05_eV": {"on_each_member's_sign": {"agree": 4, "disagree": 0}, "on_each_pair's_order": {"agree": 5, "disagree": 0, "too_close_to_tell": 1}}}, "barrier_eV": {"count": 4, "mean": {"r²SCAN": 1.36, "PBEsol": 1.34, "RPBE": 1.29}, "r²SCAN's_range": [0.79, 1.76], "r²SCAN's_standard_error": 0.22, "methods'_agreement_beyond_0.05_eV": {"on_each_member's_sign": {"agree": 4, "disagree": 0}, "on_each_pair's_order": {"agree": 6, "disagree": 0}}}, "activation_over_the_host's_own_atom_eV": {"count": 4, "mean": {"r²SCAN": -0.4, "PBEsol": -0.47, "RPBE": -0.43}, "r²SCAN's_range": [-0.89, -0.19], "r²SCAN's_standard_error": 0.16, "methods'_agreement_beyond_0.05_eV": {"on_each_member's_sign": {"agree": 4, "disagree": 0}, "on_each_pair's_order": {"agree": 4, "disagree": 0, "too_close_to_tell": 2}}}}}, "hops": [{"hop": 1, "cell": 2, "between_sites_of": "Ti", "barrier_eV": {"r²SCAN": 1.24, "PBEsol": 1.19, "RPBE": 1.17}, "end_over_start_eV": {"r²SCAN": 1.06, "PBEsol": 0.91, "RPBE": 0.99}, "substitution_energy_eV": {"r²SCAN": 1.26, "PBEsol": 1.3, "RPBE": 1.14}, "binding_to_the_vacancy_eV": {"r²SCAN": -0.21, "PBEsol": -0.16, "RPBE": -0.19}, "activation_over_the_host's_own_atom_eV": {"r²SCAN": -0.24, "PBEsol": -0.35, "RPBE": -0.28}, "barrier_of_the_host's_own_atom_eV": {"r²SCAN": 1.7, "PBEsol": 1.71, "RPBE": 1.64}, "vacancy's_formation_energy_with_no_guest_eV": {"r²SCAN": 2.41, "PBEsol": 2.81, "RPBE": 2.27}, "log10_of_the_hop's_rate_per_s": {"100 °C": {"r²SCAN": -3.9, "PBEsol": -3.2, "RPBE": -2.8, "spread": 1.1}, "400 °C": {"r²SCAN": 3.9, "PBEsol": 4.2, "RPBE": 4.4, "spread": 0.5}}, "in_r²SCAN": {"with_no_vacancy": {"distance_from_the_site_Å": 0.2, "neighbours": {"B": {"count": 8, "shortest_Å": 2.14, "mean_Å": 2.31}, "Ti": {"count": 7, "shortest_Å": 2.69, "mean_Å": 2.99}}, "charge_e": -0.67, "volume_Å³": 17.6, "moment_μB": 0.0}, "at_the_start": {"neighbours": {"B": {"count": 8, "shortest_Å": 2.14, "mean_Å": 2.28}, "Ti": {"count": 6, "shortest_Å": 2.79, "mean_Å": 3.01}}, "charge_e": -0.54, "volume_Å³": 18.1, "moment_μB": 0.0, "atoms_near": "B -1.25 1.38 -1.07; B 0.25 -2.07 0.72; B 1.23 1.23 1.46; B 2.25 0.31 0.28; B 1.86 -1.36 0.02; B -2.04 -0.22 -1.06; B -0.67 -1.19 1.89; B -0.26 2.10 1.10; Ti -2.01 -1.93 0.22; Ti 0.59 -2.21 -1.71; Ti 1.69 -0.91 2.26; Ti -0.34 0.59 3.04; Ti -0.55 0.03 -3.09; B -1.77 2.60 0.14; B 1.38 2.79 0.66; B 2.55 1.86 -0.55; Ti 0.77 2.39 -2.00; B -1.86 -1.73 -2.16; B -0.40 -3.54 0.04"}, "at_the_top": {"neighbours": {"B": {"count": 6, "shortest_Å": 2.1, "mean_Å": 2.2}, "Ti": {"count": 5, "shortest_Å": 2.74, "mean_Å": 3.03}}, "charge_e": -0.6, "volume_Å³": 18.4, "moment_μB": 0.0}, "moving_most_across_the_top": "the guest", "at_the_end": {"neighbours": {"B": {"count": 8, "shortest_Å": 2.14, "mean_Å": 2.35}, "Ti": {"count": 4, "shortest_Å": 2.66, "mean_Å": 2.87}}, "charge_e": -0.49, "volume_Å³": 17.2, "moment_μB": 0.0}, "jump_Å": 2.01, "neighbours_left_behind": 8, "other_atoms_that_moved_over_1_Å": ["B 1.2"], "band": [[0.0, 0.0], [0.1, 0.13], [0.2, 0.25], [0.2, 0.1], [0.3, 0.23], [0.6, 0.52], [1.1, 0.96], [1.5, 1.19], [1.9, 1.15], [2.0, 1.06], [2.0, 1.02]], "other_bands'_tops_eV": ["1.19"], "moved_with_spin": false, "rise_in_the_cell's_pressure_from_start_to_top_GPa": 0.04, "estimated_change_at_a_relaxed_volume_eV": {"barrier": 0.0}}, "notes_on_the_results": {"doubts": ["At the end, a host atom lies over 1 Å from its place in the hop of the host's own atom."]}}, {"hop": 2, "cell": 2, "between_sites_of": "Ti", "doubts": ["Some of these results are doubtful; see the notes after them."], "barrier_eV": {"r²SCAN": 0.79, "PBEsol": 0.79, "RPBE": 0.78}, "end_over_start_eV": {"r²SCAN": 0.39, "PBEsol": 0.63, "RPBE": 0.47}, "substitution_energy_eV": {"r²SCAN": 1.24, "PBEsol": 1.22, "RPBE": 1.11}, "binding_to_the_vacancy_eV": {"r²SCAN": 0.19, "PBEsol": 0.23, "RPBE": 0.19}, "activation_over_the_host's_own_atom_eV": {"r²SCAN": -0.89, "PBEsol": -0.91, "RPBE": -0.9}, "barrier_of_the_host's_own_atom_eV": {"r²SCAN": 1.49, "PBEsol": 1.47, "RPBE": 1.5}, "vacancy's_formation_energy_with_no_guest_eV": {"r²SCAN": 3.32, "PBEsol": 3.61, "RPBE": 3.05}, "log10_of_the_hop's_rate_per_s": {"100 °C": {"r²SCAN": 2.2, "PBEsol": 2.2, "RPBE": 2.3, "spread": 0.1}, "400 °C": {"r²SCAN": 7.2, "PBEsol": 7.2, "RPBE": 7.3, "spread": 0.1}}, "in_r²SCAN": {"with_no_vacancy": {"distance_from_the_site_Å": 0.4, "neighbours": {"B": {"count": 7, "shortest_Å": 2.2, "mean_Å": 2.31}, "Ti": {"count": 7, "shortest_Å": 2.77, "mean_Å": 3.01}}, "charge_e": -0.6, "volume_Å³": 17.9, "moment_μB": 0.0}, "at_the_start": {"neighbours": {"B": {"count": 8, "shortest_Å": 2.21, "mean_Å": 2.34}, "Ti": {"count": 6, "shortest_Å": 2.73, "mean_Å": 3.01}}, "charge_e": -0.53, "volume_Å³": 17.9, "moment_μB": 0.0, "atoms_near": "B 2.21 0.12 0.00; B -2.20 -0.13 -0.31; B 0.87 -1.44 -1.50; B 0.16 2.08 -0.92; B -0.86 2.10 0.61; B 1.47 -0.61 1.80; B 1.71 1.58 -0.74; B -2.10 -0.94 1.15; Ti 1.46 1.72 1.54; Ti -0.87 -0.40 -2.59; Ti -1.36 -2.34 -0.75; B -2.48 1.29 0.90; Ti -2.08 1.79 -1.35; B 0.57 0.40 3.13; Ti -0.61 -2.20 2.31; B 0.87 -3.09 -1.15; B -2.90 -0.57 -1.76; Ti 2.60 0.12 -2.27; B 3.22 0.03 1.38; B -2.52 0.20 2.52"}, "at_the_top": {"neighbours": {"B": {"count": 4, "shortest_Å": 2.12, "mean_Å": 2.17}, "Ti": {"count": 5, "shortest_Å": 2.59, "mean_Å": 2.88}}, "charge_e": -0.91, "volume_Å³": 21.1, "moment_μB": 0.0, "cell's_moment_μB": 0.4, "atoms_near": "B 0.90 0.62 1.81; B 1.01 -0.12 -1.86; B 1.64 1.36 -0.56; B 0.49 -1.67 -1.38; Ti -2.12 -0.99 -1.10; Ti -1.21 -0.92 2.22; Ti -0.65 1.44 -2.19; B -2.60 0.33 0.89; B 1.03 -0.92 2.59; B -0.36 -1.05 -2.84; Ti 0.85 2.84 1.12; B -2.88 1.27 -0.49; B 2.72 1.31 1.02; Ti -0.62 -3.20 0.39; B 1.18 2.93 -1.21; B 0.56 -2.52 2.22; B 0.05 1.75 2.92; B 3.32 0.86 -0.70"}, "moving_most_across_the_top": "B, 3.2 Å from the guest", "at_the_end": {"neighbours": {"B": {"count": 6, "shortest_Å": 2.1, "mean_Å": 2.22}, "Ti": {"count": 3, "shortest_Å": 2.52, "mean_Å": 2.68}}, "charge_e": -0.74, "volume_Å³": 20.8, "moment_μB": 0.0}, "jump_Å": 2.28, "neighbours_left_behind": 9, "other_atoms_that_moved_over_1_Å": [], "band": [[0.0, 0.0], [0.1, 0.02], [0.4, 0.09], [0.8, 0.14], [1.0, 0.16], [1.1, 0.28], [1.2, 0.62], [1.4, 0.73], [1.6, 0.61], [1.9, 0.49], [2.3, 0.28]], "moved_with_spin": false, "rise_in_the_cell's_pressure_from_start_to_top_GPa": -0.34, "estimated_change_at_a_relaxed_volume_eV": {"barrier": 0.0}}, "notes_on_the_results": {"doubts": ["At the end, the guest lies over 1 Å from its place in the hop of the host's own atom."]}}, {"hop": 3, "cell": 3, "between_sites_of": "Ti", "barrier_eV": {"r²SCAN": 1.64, "PBEsol": 1.51, "RPBE": 1.56}, "end_over_start_eV": {"r²SCAN": 0.69, "PBEsol": 0.52, "RPBE": 0.63}, "substitution_energy_eV": {"r²SCAN": 1.68, "PBEsol": 1.56, "RPBE": 1.5}, "binding_to_the_vacancy_eV": {"r²SCAN": 0.41, "PBEsol": 0.44, "RPBE": 0.4}, "activation_over_the_host's_own_atom_eV": {"r²SCAN": -0.28, "PBEsol": -0.44, "RPBE": -0.3}, "barrier_of_the_host's_own_atom_eV": {"r²SCAN": 1.51, "PBEsol": 1.51, "RPBE": 1.46}, "vacancy's_formation_energy_with_no_guest_eV": {"r²SCAN": 3.97, "PBEsol": 4.35, "RPBE": 3.72}, "log10_of_the_hop's_rate_per_s": {"100 °C": {"r²SCAN": -9.2, "PBEsol": -7.5, "RPBE": -8.2, "spread": 1.7}, "400 °C": {"r²SCAN": 0.9, "PBEsol": 1.8, "RPBE": 1.5, "spread": 0.9}}, "in_r²SCAN": {"with_no_vacancy": {"distance_from_the_site_Å": 0.2, "neighbours": {"B": {"count": 7, "shortest_Å": 2.15, "mean_Å": 2.26}, "Ti": {"count": 7, "shortest_Å": 2.78, "mean_Å": 3.1}}, "charge_e": -0.47, "volume_Å³": 17.2, "moment_μB": 0.0}, "at_the_start": {"neighbours": {"B": {"count": 8, "shortest_Å": 2.12, "mean_Å": 2.3}, "Ti": {"count": 6, "shortest_Å": 2.81, "mean_Å": 3.13}}, "charge_e": -0.43, "volume_Å³": 17.6, "moment_μB": 0.0, "atoms_near": "B 1.21 0.87 -1.51; B 1.29 0.73 1.63; B 0.53 -0.79 2.02; B -2.08 0.71 -0.51; B -0.98 2.01 -0.44; B 1.44 -0.94 -1.52; B -2.18 -0.94 -0.11; B 0.01 1.87 -1.86; Ti 1.48 -2.34 0.50; B -2.05 -0.73 -1.87; Ti -0.27 -2.43 -1.62; Ti 2.98 0.50 -0.22; B -0.96 0.07 2.95; Ti -1.59 -2.04 1.94; B -0.63 1.83 2.74; Ti -0.15 0.01 -3.36; Ti -2.88 0.69 1.73; B 2.34 0.11 -2.56; B 1.03 2.27 2.53; B -0.73 -3.47 0.35"}, "at_the_top": {"neighbours": {"B": {"count": 9, "shortest_Å": 2.07, "mean_Å": 2.29}, "Ti": {"count": 2, "shortest_Å": 2.91, "mean_Å": 2.97}}, "charge_e": -0.41, "volume_Å³": 18.2, "moment_μB": 0.0, "atoms_near": "B 1.58 -0.25 1.32; B 0.65 -1.01 -1.79; B -1.77 0.71 -1.03; B -1.17 -0.96 -1.69; B -0.32 0.50 -2.20; B -1.33 1.87 0.19; B -0.80 0.84 2.08; B 0.60 -1.73 1.61; B 0.95 1.27 2.05; B -1.02 -0.94 2.35; Ti 2.78 -0.49 -0.70; Ti -2.83 -0.10 1.10; B -2.35 -2.02 -0.94; B 2.61 1.13 1.57; B -2.06 2.02 1.74; Ti 1.41 -3.24 0.01; Ti -1.02 2.74 -1.98; B 1.59 -2.41 -2.08; B 1.75 2.74 1.50"}, "moving_most_across_the_top": "the guest", "at_the_end": {"neighbours": {"B": {"count": 8, "shortest_Å": 2.17, "mean_Å": 2.34}, "Ti": {"count": 4, "shortest_Å": 2.77, "mean_Å": 2.96}}, "charge_e": -0.39, "volume_Å³": 17.5, "moment_μB": 0.0}, "jump_Å": 2.45, "neighbours_left_behind": 9, "other_atoms_that_moved_over_1_Å": [], "band": [[0.0, 0.0], [0.2, 0.19], [0.7, 0.12], [0.8, 0.21], [1.1, 1.53], [1.9, 0.85], [1.9, 1.02], [2.5, 0.68]], "moved_with_spin": false, "rise_in_the_cell's_pressure_from_start_to_top_GPa": -0.12, "estimated_change_at_a_relaxed_volume_eV": {"barrier": 0.0}}}, {"hop": 4, "cell": 3, "between_sites_of": "Ti", "barrier_eV": {"r²SCAN": 1.76, "PBEsol": 1.85, "RPBE": 1.67}, "end_over_start_eV": {"r²SCAN": 0.39, "PBEsol": 0.32, "RPBE": 0.37}, "substitution_energy_eV": {"r²SCAN": 1.38, "PBEsol": 1.31, "RPBE": 1.25}, "binding_to_the_vacancy_eV": {"r²SCAN": -0.21, "PBEsol": -0.2, "RPBE": -0.17}, "activation_over_the_host's_own_atom_eV": {"r²SCAN": -0.19, "PBEsol": -0.19, "RPBE": -0.24}, "barrier_of_the_host's_own_atom_eV": {"r²SCAN": 2.16, "PBEsol": 2.25, "RPBE": 2.08}, "vacancy's_formation_energy_with_no_guest_eV": {"r²SCAN": 3.67, "PBEsol": 3.9, "RPBE": 3.43}, "log10_of_the_hop's_rate_per_s": {"100 °C": {"r²SCAN": -10.9, "PBEsol": -12.2, "RPBE": -9.6, "spread": 2.6}, "400 °C": {"r²SCAN": 0.0, "PBEsol": -0.7, "RPBE": 0.7, "spread": 1.4}}, "in_r²SCAN": {"with_no_vacancy": {"distance_from_the_site_Å": 0.3, "neighbours": {"B": {"count": 7, "shortest_Å": 2.22, "mean_Å": 2.29}, "Ti": {"count": 8, "shortest_Å": 2.67, "mean_Å": 3.01}}, "charge_e": -0.68, "volume_Å³": 17.8, "moment_μB": 0.0}, "at_the_start": {"neighbours": {"B": {"count": 8, "shortest_Å": 2.21, "mean_Å": 2.32}, "Ti": {"count": 7, "shortest_Å": 2.7, "mean_Å": 3.04}}, "charge_e": -0.56, "volume_Å³": 18.3, "moment_μB": 0.0}, "at_the_top": {"neighbours": {"B": {"count": 5, "shortest_Å": 2.07, "mean_Å": 2.2}, "Ti": {"count": 4, "shortest_Å": 2.56, "mean_Å": 2.86}}, "charge_e": -0.56, "volume_Å³": 18.8, "moment_μB": 0.0}, "moving_most_across_the_top": "the guest", "at_the_end": {"neighbours": {"B": {"count": 8, "shortest_Å": 2.14, "mean_Å": 2.31}, "Ti": {"count": 5, "shortest_Å": 2.73, "mean_Å": 3.06}}, "charge_e": -0.37, "volume_Å³": 17.7, "moment_μB": 0.0}, "jump_Å": 2.95, "neighbours_left_behind": 11, "other_atoms_that_moved_over_1_Å": [], "band": [[0.0, 0.0], [0.6, 0.41], [1.1, 1.19], [1.6], [2.0, 1.47], [2.5, 1.05], [3.0, 0.53]], "moved_with_spin": false, "rise_in_the_cell's_pressure_from_start_to_top_GPa": 0.43, "estimated_change_at_a_relaxed_volume_eV": {"barrier": 0.01}}}], "run_times": ["r²SCAN relaxations and elastic bands in our DFT code, for a hop into a vacancy, 8 runs (119 atoms): 22 to 54 s each on one H200.", "searches for lower electronic states, and single points in r²SCAN, PBEsol and RPBE, in our DFT code, 11 runs (119 to 120 atoms): 362 to 2,442 s each on 16 vCPUs (AMD EPYC, Intel Xeon).", "a search for paths on the learned potential PET-MAD-S 1.6, 4 runs (119 atoms): 687 to 811 s each on 4 vCPUs (AMD EPYC).", "searches for lower electronic states, and single points in r²SCAN, PBEsol and RPBE, in our DFT code, 4 runs (119 atoms): 59 to 87 s each on one H200.", "r²SCAN relaxations in our DFT code, of a guest on the host's site, 4 runs (120 atoms): 88 to 123 s each on 8 vCPUs (AMD EPYC, Intel Xeon).", "r²SCAN relaxation of an element's crystal in our DFT code, 2 runs (1 to 2 atoms): 9 to 26 s each on 8 vCPUs (AMD EPYC).", "PBEsol relaxation of an element's crystal in our DFT code, 2 runs (1 to 2 atoms): 7 to 22 s each on 8 vCPUs (AMD EPYC).", "RPBE relaxation of an element's crystal in our DFT code, 2 runs (1 to 2 atoms): 7 to 21 s each on 8 vCPUs (AMD EPYC)."]}